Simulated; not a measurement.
{"formula": "MgSn(BO3)2", "space_group": "R-3", "property": "refractive index and optical absorption", "method": {"name": "r²SCAN by independent particles, moved to HSE06's gap, without excitons, local fields, phonons or spin–orbit coupling", "program": "dft", "known_error": "In our tests on 54 crystals with direct gaps over 1.2 eV, it missed the refractive index measured below the gap by 3% on average, while Abbe numbers were about a quarter too high, and absorption near the edge was often only half the measured."}, "notes": ["The remaining notes are on the crystal's structure and ground state.", "The gap in r²SCAN is typically 20 to 30% too narrow, by our tests."], "structure": {"cell": {"a": 4.715, "c": 14.935}, "sites": [["Mg", "3a", 0, 0, 0], ["Sn", "3b", 0, 0, 0.5], ["B", "6c", 0, 0, 0.248], ["O", "18f", 0.0023, 0.2931, 0.2485]], "relaxed_in": "r²SCAN", "starting_structure": "a calculated one from the Materials Project"}, "values": {"refractive_index_at_long_wavelengths": 1.74, "electronic_permittivity": 3.04, "refractive_index_at_589_nm": 1.76, "refractive_index_at_589_nm_by_polarisation": {"across c": 1.79, "along c": 1.7}, "birefringence_at_long_wavelengths": 0.082, "birefringence_at_589_nm": 0.086, "abbe_number": 63, "onset_of_direct_absorption_at_1_per_μm_eV": 5.95, "onset_above_band_gap_eV": 0.11, "onset_of_direct_absorption_at_10_per_μm_eV": 6.93, "direct_absorption_at_589_nm_per_μm": 0, "efficiency_of_an_ideal_solar_cell_0.5_μm_thick_by_direct_absorption_percent": 0.0}, "ground_state": {"method": "r²SCAN", "program": "dft", "energy_above_hull_meV_per_atom": 0, "magnetic_order": "none"}, "notes_on_the_results": {"notes": ["Every transition is moved up by 1.16 eV, which makes the least direct gap 5.93 eV, as in HSE06. The band gap in HSE06 is 5.84 eV, and without phonons nothing is absorbed between the two.", "The transition across r²SCAN's least direct gap, at Γ, is allowed: its Kane energy 2|p|²/m is 2.3 eV, as a mean over polarisations (3.4 across c and 0.00 along c). That is summed over the 2 transitions within about 0.03 eV of the lowest.", "Some polarisation reaches 1 per μm at 5.94 eV, and at 6.68 eV all of them do, a spread of 0.74 eV. By axis, it is first reached at 5.94 eV across c and 6.68 eV along c.", "Up to 13 eV, the mean ε₂, smoothed, has peaks of 1.9 at 8.0 eV, 3.5 at 10.1 eV, 3.6 at 11.2 eV and 3.8 at 12.4 eV.", "The onsets share the error of HSE06's gap. In our tests on crystals other than halides to which it gave 4 to 6 eV, HSE06 missed 14 measured band gaps by 0.4 eV on average, nearly always too narrow, and 28 edges of absorption by as much, either way."]}, "run_times": {"this_property": ["HSE06 single point with band energies (10 atoms, 4×4×4 k-mesh, bands at 1 k-point): 11 s on 16 vCPUs (AMD EPYC).", "r²SCAN single point with independent-particle optics, 2 runs (10 atoms, 196 k-points): 6 s (1 k-point for the optics, 17 empty bands) and 87 s (25 empty bands) on 4 vCPUs.", "Together these used 9.1 vCPU-minutes."]}}